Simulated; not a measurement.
{"formula": "KPdF6", "space_group": "R-3m", "property": "band gap", "method": {"name": "HSE06, without phonons or spin–orbit coupling", "program": "The DFT code, with its own PAW data", "known_error": "In our one test on a magnet of a 4d or 5d metal HSE06's gap was about 2 eV wider than the measured one, and in 44 magnetic insulators of 3d metals it missed by 0.7 eV on average."}, "notes": ["The remaining notes are on the crystal's structure and ground state.", "Without a U, r²SCAN can turn an insulating oxide or halide with moments into a metal.", "r²SCAN can give a metal moments that are too large, or that the real one lacks, and can choose the wrong order."], "caution": "The crystal's structure or ground state is in some doubt; see the notes after the results.", "values": {"band_gap_eV": 0.99, "gap_type": null, "least_direct_gap_eV": null, "sizes_of_the_largest_moments_within_atomic_spheres_μB": {"Pd": 0.49}}, "structure": {"cell": {"a": 7.453, "c": 7.222}, "sites": [["K", "3a", 0, 0, 0], ["Pd", "3b", 0, 0, 0.5], ["F", "18h", 0.1173, 0.8827, 0.6539]], "relaxed_in": "r²SCAN", "starting_structure": "a calculated one, made by putting other elements into a structure from the Materials Project or the Crystallography Open Database and relaxing it with the learned potential PET-OMat"}, "ground_state": {"method": "r²SCAN", "program": "dft", "energy_above_hull_meV_per_atom": 0, "band_gap_eV": 0.0, "magnetic_order": "ferromagnetic"}, "notes_on_the_results": {"notes": ["By itself the majority spin has a gap of 4.22 eV, and the minority spin one of 0.99.", "The band edges were sought over the whole zone, but the least direct gap wasn't.", "HSE06's state is the lowest that the DFT code found in a search among other orbitals, spin states and valences, in the ground state's cell and magnetic order.", "It lies 28 meV per atom below the state that HSE06 reaches without a search, which has no gap.", "Its electrons have less symmetry than the structure, which wasn't relaxed in that state.", "A distortion would probably widen the gap.", "The search can miss a lower state, and doesn't try orders of the charges or orbitals that need a larger cell.", "The gap is from a k-mesh of 175 points, and changes by under 1% on one of 490.", "The structure was relaxed as a metal's, since r²SCAN leaves it no gap.", "The remaining notes are on the crystal's structure and ground state.", "The Pd ions lie on a symmetry axis and, by a rough count from the net moment, may have their d level partly filled. Uniform strains that split it led to no clearly lower state, but no run started from a Jahn–Teller distortion that alternates from ion to ion. So r²SCAN could have missed a gap that needs such a distortion, or an order of the orbitals or charges."]}, "run_times": {"this_property": ["HSE06 single point (8 atoms, 175 k-points, spin-polarised): 33 s on 16 vCPUs (Intel Xeon).", "HSE06 search for a lower state of the electrons (8 atoms, 175 k-points, spin-polarised): 17 min on 16 vCPUs (Intel Xeon).", "HSE06 single point with a search for the band edges (8 atoms, 175 k-points, spin-polarised): 53 s on 16 vCPUs (Intel Xeon).", "HSE06 single point with a search for the band edges, on a denser k-mesh (8 atoms, 490 k-points, spin-polarised): 2.7 min on 16 vCPUs (Intel Xeon).", "Together these used 5.6 vCPU-hours."]}}